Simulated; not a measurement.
{"formula": "Zr2MoGa", "space_group": "P4/mmm", "property": "orbital make-up of the electronic states", "method": {"name": "r²SCAN, with Löwdin's projections of the states", "program": "our DFT code", "known_error": "In our tests on 61 crystals, our DFT code and VASP agreed within 0.05 eV on a centre and 1 point on a share nine times in ten, but another choice of orbitals often changes a share by 10 to 60% of itself, and typically moves a centre by 0.1 eV, or by 0.3 for an early metal's d and 0.7 for a metal's p."}, "notes": ["Our DFT code projects the states on free atoms' orbitals, made orthogonal by Löwdin's method, and our own script averages over energy, so counts and shares are approximate.", "A shell's centre is the mean energy of the middle 80% of its filled states, over all its element's atoms, and its marks are the means around their 10% and 90% points. Its count includes its share of the bonds, so a formally empty shell has one too.", "Energies are from the Fermi level, and states are counted down to −17 eV. A shell may have gaps between its marks, so its centre is a mean and needn't be a level. Weight in a distant band can pull a mark far out, and the centre too.", "Densities of states are of both spins, and are converged to about 5%, except beside narrow peaks and in dips. Those at the Fermi level are averaged over about 0.1 eV, so beside a steep edge they take in its tail.", "The rest of the states lies in shells that aren't named, such as most elements' outer s, or in no orbital, as between the atoms. Most metals' empty p shells aren't projected on, so their neighbours' counts and shares take in part of that weight."], "values": {"filled_shells": {"Zr 4d": {"electrons_per_atom": 3.0, "centre_eV": -1.73, "lower_mark_eV": -4.2, "upper_mark_eV": -0.4}, "Mo 4d": {"electrons_per_atom": 5.4, "centre_eV": -1.41, "lower_mark_eV": -3.0, "upper_mark_eV": -0.4}, "Ga 4s": {"electrons_per_atom": 1.1, "centre_eV": -6.72, "lower_mark_eV": -7.6, "upper_mark_eV": -4.5}, "Ga 4p": {"electrons_per_atom": 2.4, "centre_eV": -2.22, "lower_mark_eV": -4.0, "upper_mark_eV": -0.4}}, "states_at_the_fermi_level_per_eV_per_atom": 0.52, "mean_states_per_eV_per_atom_in_ranges_from_the_fermi_level": {"−1.5 to 0 eV": 1.21, "−0.3 to 0 eV": 0.73, "0 to 0.3 eV": 0.48, "0 to 1.5 eV": 0.49}, "shares_at_the_fermi_level_percent": {"Zr 4d": 49, "Mo 4d": 23, "Ga 4p": 16, "Ga 4s": 1, "the rest": 11}, "states_at_the_fermi_level_per_eV_per_atom_of_its_element": {"Zr 4d": 0.51, "Mo 4d": 0.49, "Ga 4s": 0.014, "Ga 4p": 0.34}}, "structure": {"cell": {"a": 4.584, "c": 3.542}, "sites": [["Zr", "2e", 0, 0.5, 0.5], ["Mo", "1a", 0, 0, 0], ["Ga", "1c", 0.5, 0.5, 0]], "relaxed_in": "r²SCAN", "starting_structure": "a calculated one from the Alexandria database"}, "ground_state": {"method": "r²SCAN", "program": "our DFT code", "energy_above_hull_meV_per_atom": 93, "magnetic_order": "none"}, "notes_on_the_results": {"notes": ["Within 1.5 eV of the Fermi level the density of states, per eV and atom and averaged over about 0.1 eV, is highest (1.58) at −0.50 eV. It stays above half of that from −2.03 to −0.18 eV, which reaches beyond those 1.5 eV. Within 1.5 eV of the Fermi level it is lowest (0.29) at +0.65 eV."]}, "run_times": {"this_property": ["Our DFT code, r²SCAN single point with density of states (4 atoms, 640 k-points, 3,724-point k-mesh for the density of states): 29 s on 4 vCPUs (Intel Xeon)."]}}